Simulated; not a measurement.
{"title": "Selective deposition: MoO₂Cl₂ [dichlorodioxomolybdenum] on a layer of the inhibitor triazole [1,2,4-triazole] on amorphous Al₂O₃ with 7.2 OH per nm²", "layer": {"each_molecule_binds_by": "triazole + OH* → C₂H₂N₃* + H₂O", "molecules_in_the_full_cell": 3, "molecules_per_nm2": 2.7, "note": "The layer is taken as given here, whether or not it would form and last at a process's temperature. Its groups differ in their H atoms, and by their shortest bonds the cell has 2 C₂H₂N₃ and 1 C₂H₃N₃."}, "notation": "A star marks what is bound to the surface, and an inhibitor's group is written as its formula in square brackets.", "series": [{"series": "Selective deposition: MoO₂Cl₂ [dichlorodioxomolybdenum] on a layer of triazole [1,2,4-triazole] on each surface", "what_changes": "the surface"}, {"series": "Selective deposition: each precursor on a layer of triazole [1,2,4-triazole] on amorphous Al₂O₃ with 7.2 OH per nm²", "what_changes": "the precursor"}, {"series": "Selective deposition: MoO₂Cl₂ [dichlorodioxomolybdenum] on a layer of each inhibitor on amorphous Al₂O₃ with 7.2 OH per nm²", "what_changes": "the inhibitor"}], "method": {"slab": "The slab was cut from a glass that the learned potential PET-MAD-S 1.6 quenched from the melt, and that r²SCAN+rVV10 relaxed to zero stress. Its lower part is held, and carries three split water molecules. That potential placed the water, and annealed the slab, and r²SCAN+rVV10 then chose among several forms. Learned potentials proposed the layer's packing. For this record DFT relaxed all but the 52 held atoms of the slab's 126 (Al₃₆C₆H₁₇N₉O₅₈), in a periodic cell of 10.36 by 10.70 Å at 90° (1.11 nm²) that is 30 Å high. Those atoms and that height are the full layer's.", "dft": "Plane-wave PAW DFT, with a cutoff of 540 eV (around which the plane waves fade out), the Γ point alone, Gaussian smearing of 0.01 eV and a dipole correction. Each gas is one molecule in a box, at the same cutoff. Structures were converged on r²SCAN+rVV10's own forces, to 0.05 eV/Å, or at worst 0.1, unless a doubt says otherwise, by our optimiser, in which a learned potential only chooses the next point. Each energy is then a single point with a search for lower electronic states, magnetic ones included. The values in HSE06-D3(BJ), optB88-vdW, rev-vdW-DF2 and ωB97M-V are such single points on r²SCAN+rVV10's structures, and not those methods' own minima or saddles.", "search": "The structures were proposed by the potential PET-MAD (PET-MAD-S 1.6, learned from r²SCAN without spin), with D3(BJ) added. For binding, the whole precursor was dropped on the layer from up to 32 starts, and the lowest were briefly annealed with the layer. A reaction's own start counts as bound too, unless the potential's way in to it has a hump that would hinder it. A lower start behind such a hump is noted, or listed as a reaction if it binds by over 1.8 eV. Each search's energies count from the lowest, in DFT, of a few forms of the layer alone, among them any lower one that it had itself made. These reactions were searched, unless a note says otherwise: up to three sorts with the face itself, at the roomiest places that the layer leaves, and the likeliest of a few sorts of attack on the inhibitor. For each, the precursor was lowered into the layer from up to 32 starts, held with its bonds half made, and annealed. The lowest structures were climbed to saddles, or scanned along those bonds. Where the top was low, the precursor was also drawn back out by stages, to look for a higher point on its way in. DFT then converged the best path's top and its products, but didn't follow the path between them. A saddle has a negative curvature in DFT along the reacting bonds, and may have soft unstable motions besides. Where none was reached, the top is a structure that springs held, without the springs' energy, which can lie above or below the true saddle. Where the way in has a top too, the values are for the one whose free energy at 500 K is estimated to be higher, and each rate takes whichever is higher by its own method and temperature. A second learned potential also annealed some of the best structures, and its structure is used where DFT found that clearly lower. A lower pose or path, or another reaction altogether, may exist.", "states": "All of these are r²SCAN+rVV10's, unless a key names another method. An atom's number is its place in the cell, and a bonded neighbour is any atom within about 1.3 times the sum of the covalent radii, which at a saddle can be a mere contact. Energies count from the surface before the step, with any arriving gas far away. A slab's gap and edges are those of the whole thin slab at its k-points, surface states and underside included, so they aren't the material's own. The dipole is the whole cell's, and is positive where its positive end is on top. The room above a site is the mean distance to the inhibitors' nearest heavy atom from points 1.5, 3 and 4.5 Å above it, each counted up to 6 Å. Positions are those of the precursor and the atoms that hold it, with the vacuum along +z.", "rates": "Rates are by transition-state theory, from each named method's energies on r²SCAN+rVV10's structures, with a value for each temperature. The spread is the range of the methods' logarithms. rev-vdW-DF2 and optB88-vdW are close kin, so their agreement shows little. Gases are ideal, with their translation, rigid rotation, symmetry number and spin. Calculated vibrations are r²SCAN+rVV10's harmonic ones, of the whole molecule and of the surface's light atoms that it engages. A small imaginary one counts as real, and any under 50 cm⁻¹ is raised to that. Estimated vibrations come from a rule of ours, which turns a gas's rigid motions into soft vibrations and is fitted to calculated ones, so their prefactors are only typical ones. On 919 calculated states, most of them outside that fit, it misses the free energy's thermal part by 12% on average (about 13-fold in a rate at 280 °C), and by far more with bulky ligands, so it's shifted to match a like calculated state where there is one. Every site is taken to cover 0.2 nm², to match the calculated one, to ignore its neighbours and to trap each molecule that strikes it while it's empty. Desorption follows from that by detailed balance. “At once” marks a constant over kT/h, about 10¹³ s⁻¹, where this theory fails and no spread is given. A reaction's rate is how fast an unreacted site is converted for good, if that were its only reaction. A product can fall back until its by-product leaves, or until a further step uses it up, which is assumed to take a second. Only the time that a site spends unreacted is counted, so a rate can exceed that step's. The rate includes the wait for a molecule, so it can't exceed the collisions, and methods that all reach that limit may still differ on the barrier. Tunnelling, other conformers and a weakly bound molecule's free gliding are left out, so the spread isn't the whole error. These are single steps on an ideal face, and not rates of growth."}, "known_errors": ["This method's transition states missed our check against measurements: r²SCAN+rVV10 put 18 of 19, mostly of small molecules on silicon and metals, lower against the gas than experiments do, and was off by 0.38 eV on average (76% of their mean size, or 3.7 decades in a rate at 250 °C), and rev-vdW-DF2 by 0.30 eV (59%). A second check judged r²SCAN+rVV10's mean errors by pass marks that we fixed beforehand. Its measurements are mostly of small molecules, and its desorptions mostly of weakly bound ones, near 200 K. The 55 free-energy barriers to desorption from metals were 22% off, mostly too high, which passes, but is no better than guessing one value for all (rev-vdW-DF2 was 30% off, mostly too low, and misses). Without Au and Ag r²SCAN+rVV10's error is 32%, which would miss. The 31 on bare oxides and graphite were 18% off, which passes (rev-vdW-DF2 was 29% off, and misses). The 20 prefactors of desorption were 1.5 decades off, mostly too high, which only just passes, but is no better than guessing one value for all. The 16 free-energy barriers to a first reaction on metals were 26% off, mostly too low, which misses (rev-vdW-DF2 was 26% off, mostly too low, and misses). The 14 free-energy barriers to a layer's decomposition on metals were 51% off, mostly too high, which misses, and is no better than guessing one value for all (rev-vdW-DF2 was 50% off, and misses). The worst was four times too high, in a perfect layer that left its fragments no free site, and 3 more layers gave no value. The 10 chances that a precursor reacts at a collision were 4.2 decades off, too high in 8, which misses, and is no better than guessing one value for all (rev-vdW-DF2 was 4.0 decades off, too high in 8, and misses). About half of those references are our estimates from the dose that saturates a face, whereas the calculation is for its best site. The 12 chances that H₂ or CH₄ reacts at a collision with a metal were 1.6 decades off, too high in 12, which passes (rev-vdW-DF2 was 1.0 decades off, too high in 10, and passes). The 43 full layers' densities were 27% off, which misses. On metals the outcome was right for 42 of 43 molecules that react on heating, and 18 of 27 that leave whole, which misses. Another 5 of its slowest cases hadn't ended. No rate was checked for a precursor of Mo, Ru or Hf, on a native oxide, or for any precursor on a layer.", "The layer is one packing in a small periodic cell, on an ideal slab, and a missing molecule repeats in every cell. A real layer has a range of gaps, and boundaries and dirt, and can spread aside to make room. A co-reactant can also change it, as by hydrolysing a silane's remaining ligands. So these numbers don't say whether a real film grows. No barrier in a layer has been checked against a measurement.", "Forty cases on layers were searched again, from another seed and with twice the effort. In r²SCAN+rVV10, 76 bound states moved by 0.06 eV on average (5% of the binding), and three were lower by 0.2 to 0.9 eV. 126 reactions' tops moved by 0.15 eV (13% of their mean distance from the gas's level): 12 were lower by 0.2 to 1.3 eV, and 14 higher by 0.2 to 1.0. So the fastest rate at 250 °C moved over a hundredfold on 17 of 75 faces. Both searches share their potentials and their rules for sites, and can miss the same path.", "Outside the rates, energies are electronic ones, extrapolated to no smearing, with no zero-point, thermal or entropy terms and no spin–orbit coupling. They hold for this slab and coverage, and the slab's size wasn't varied for this case.", "These are calculated steps on ideal slabs, and no forecast of whether or where a film grows, even where the methods agree. A rule that we built on such steps called 22 of 50 published cases of selective deposition rightly (44%), where always saying “no selectivity” gets 25.", "The Al₂O₃ slab isn't in its lowest form. The values here count from the slab as it was prepared, unless they say otherwise."], "doubts": ["This is one patch of 1.1 nm² of one glass, whose sites differ from each other and from other patches'."], "on_the_full_layer": {"doubts": ["Some of these results are doubtful; see the notes after them."], "the_layer_alone": {"room_above_the_roomiest_site_Å": 4.7, "gap_eV": {"r²SCAN+rVV10": 4.42, "HSE06-D3(BJ)": 5.19}, "band_edges_from_the_vacuum_eV": {"r²SCAN+rVV10": {"highest_filled": -7.1, "lowest_empty": -2.68}, "HSE06-D3(BJ)": {"highest_filled": -7.64, "lowest_empty": -2.45}}, "dipole_e_Å": -0.59}, "binding": {"value": {"quantity": "adsorption energy of the whole precursor, which is negative where it binds", "eV": {"r²SCAN+rVV10": -1.37, "HSE06-D3(BJ)": -1.39, "optB88-vdW": -1.37, "rev-vdW-DF2": -1.14}, "agreement": "The slab's 4 methods with dispersion agree on the sign, and span 0.25 eV, or 18% of r²SCAN+rVV10's value."}, "held_by": "bonding of its O to the face's Al, bonding of its Mo to an inhibitor's N and hydrogen bonding of its Cl to the face's H", "shortest_distances_Å": {"its Cl to the face's H": 2.58, "its Mo to an inhibitor's N": 2.22, "its O to the face's Al": 2.01}, "height_of_its_Mo_above_the_undisturbed_layer's_highest_heavy_atom_Å": -0.2, "bader_charge_of_the_bound_molecule_e": -0.2}, "reactions": [{"sort": "exchange of its Cl with the face's O–H", "equation": "O–H* + MoO₂Cl₂ → O–MoO₂Cl* + HCl"}, {"sort": "an attack at the inhibitor's own N–H", "equation": "[C₂H₂N₃]H* + MoO₂Cl₂ → [C₂H₂N₃]MoOCl₂(OH)*", "outcome": "Its products didn't keep their bonds as DFT relaxed them."}], "rates": {"celsius": [250, 400, 550], "gas_pressure_Pa": 10, "log10_collisions_with_a_site_per_second": [4.2, 4.2, 4.1], "the_whole_molecule": {"vibrations": "estimated", "entropy_of_adsorption_J_per_mol_K_at_400_C_and_1_bar": -179, "desorption": {"log10_prefactor_per_second_at_400_C": 17.3, "arrhenius_activation_energy_eV_at_400_C": {"r²SCAN+rVV10": 1.22, "rev-vdW-DF2": 1.0, "optB88-vdW": 1.22, "HSE06-D3(BJ)": 1.25}, "log10_rate_constant_per_second": {"r²SCAN+rVV10": [5.5, 8.1, 9.8], "rev-vdW-DF2": [7.6, 9.8, 11.2], "optB88-vdW": [5.5, 8.2, 9.8], "HSE06-D3(BJ)": [5.3, 8.0, 9.6], "spread": [2.3, 1.8, 1.6]}}, "log10_share_of_sites_taken_if_it_did_not_react": {"r²SCAN+rVV10": [-1.3, -4.0, -5.7], "rev-vdW-DF2": [-3.4, -5.7, -7.1], "optB88-vdW": [-1.3, -4.0, -5.7], "HSE06-D3(BJ)": [-1.1, -3.8, -5.5], "spread": [2.3, 1.9, 1.6]}}, "reactions": [{"equation": "O–H* + MoO₂Cl₂ → O–MoO₂Cl* + HCl"}]}, "notes_on_the_results": {"doubts": ["D3's coefficients for Mo switch near these structures, by a step of about 0.11 eV for each such atom, so HSE06-D3(BJ)'s values are less sure."]}}, "on_the_layer_with_one_molecule_missing": {"the_layer_alone": {"room_above_the_roomiest_site_Å": 4.8, "gap_eV": {"r²SCAN+rVV10": 4.67, "HSE06-D3(BJ)": 5.72}, "band_edges_from_the_vacuum_eV": {"r²SCAN+rVV10": {"highest_filled": -6.79, "lowest_empty": -2.13}, "HSE06-D3(BJ)": {"highest_filled": -7.61, "lowest_empty": -1.89}}, "dipole_e_Å": -0.25}, "binding": {"value": {"quantity": "adsorption energy of the whole precursor, which is negative where it binds", "eV": {"r²SCAN+rVV10": -1.43, "HSE06-D3(BJ)": -1.55, "optB88-vdW": -1.46, "rev-vdW-DF2": -1.25, "ωB97M-V": -1.43}, "agreement": "The slab's 5 methods with dispersion agree on the sign, and span 0.30 eV, or 21% of r²SCAN+rVV10's value."}, "held_by": "bonding of its Mo to the face's O, hydrogen bonding of its O to the face's H and hydrogen bonding of its Cl to the face's H", "shortest_distances_Å": {"its Cl to the face's H": 2.22, "its O to the face's H": 1.85, "its Mo to the face's O": 2.1}, "height_of_its_Mo_above_the_undisturbed_layer's_highest_heavy_atom_Å": -0.8, "bader_charge_of_the_bound_molecule_e": -0.16}, "reactions": [{"sort": "exchange of its Cl with the face's O–H", "equation": "O–H* + MoO₂Cl₂ → O–MoO₂Cl* + HCl", "outcome": "DFT converged a saddle, which in the learned potential leads from the whole precursor to the products. On the way in between the inhibitors, the potential found no hump that lay above both its own top of the reaction and a level 1.1 eV under the gas.", "values": [{"quantity": "energy of the saddle, from the layer and the gas apart", "eV": {"r²SCAN+rVV10": -0.77, "HSE06-D3(BJ)": -0.85, "optB88-vdW": -0.8, "rev-vdW-DF2": -0.6, "ωB97M-V": -0.66}, "agreement": "The slab's 5 methods with dispersion agree on the sign, and span 0.25 eV, or 32% of r²SCAN+rVV10's value."}, {"quantity": "barrier, from the bound precursor to the saddle", "eV": {"r²SCAN+rVV10": 0.66, "HSE06-D3(BJ)": 0.7, "optB88-vdW": 0.67, "rev-vdW-DF2": 0.65, "ωB97M-V": 0.77}, "agreement": "The slab's 5 methods with dispersion span 0.12 eV, or 18% of r²SCAN+rVV10's value."}, {"quantity": "reaction energy with its last product in the gas, from the layer and the gas apart", "eV": {"r²SCAN+rVV10": -0.74, "HSE06-D3(BJ)": -0.88, "optB88-vdW": -0.78, "rev-vdW-DF2": -0.62, "ωB97M-V": -0.78}, "agreement": "The slab's 5 methods with dispersion agree on the sign, and span 0.26 eV, or 35% of r²SCAN+rVV10's value."}], "states": [{"state": "the reaction's top", "energy_eV": -0.77, "lengths_Å": {"H106–Cl125": 1.55, "Mo122–O105": 1.9, "O105–H106": 1.22, "Mo122–Cl125": 3.23}, "height_of_its_Mo_above_the_undisturbed_layer's_highest_heavy_atom_Å": -0.7, "bonded_neighbours_Å": {"O105": "H106 1.22, Mo122 1.90, Al73 1.96", "H106": "O105 1.22, Cl125 1.55", "Mo122": "O123 1.68, O124 1.69, O105 1.90, Cl126 2.25", "Cl125": "H106 1.55"}, "bader_charges_e": {"O105": -1.26, "H106": 0.52, "Mo122": 2.57, "Cl125": -0.65}, "gap_eV": {"r²SCAN+rVV10": 3.19, "HSE06-D3(BJ)": 4.3}, "dipole_e_Å": -0.69}, {"state": "the surface without what leaves", "energy_eV": -0.74, "lengths_Å": {"Mo122–O105": 1.81}, "height_of_its_Mo_above_the_undisturbed_layer's_highest_heavy_atom_Å": -1.3, "bonded_neighbours_Å": {"O105": "Mo122 1.81, Al73 1.87", "Mo122": "O124 1.70, O123 1.71, O105 1.81, Cl126 2.26"}, "bader_charges_e": {"O105": -1.23, "Mo122": 2.59}, "gap_eV": {"r²SCAN+rVV10": 3.62, "HSE06-D3(BJ)": 4.76}, "dipole_e_Å": -0.56}], "positions_Å": {"the reaction's top": "Al73 2.87 8.37 14.90; O105 3.22 8.36 16.83; H106 4.30 7.83 17.04; Mo122 2.28 7.44 18.21; O123 2.03 5.84 17.77; O124 0.76 8.17 18.27; Cl125 5.43 6.95 17.65; Cl126 3.09 7.61 20.31"}, "notes_on_the_results": {"doubts": ["In DFT its products didn't keep the equation's bonds while they lay together on the surface, so only their energy apart is given."]}}, {"sort": "an attack at the inhibitor's own N–H", "equation": "[C₂H₂N₃]H* + MoO₂Cl₂ → [C₂H₂N₃]MoOCl₂(OH)*", "outcome": "Its products didn't keep their bonds as DFT relaxed them."}], "rates": {"celsius": [250, 400, 550], "gas_pressure_Pa": 10, "log10_collisions_with_a_site_per_second": [4.2, 4.2, 4.1], "the_whole_molecule": {"vibrations": "estimated", "entropy_of_adsorption_J_per_mol_K_at_400_C_and_1_bar": -174, "desorption": {"log10_prefactor_per_second_at_400_C": 17.0, "arrhenius_activation_energy_eV_at_400_C": {"r²SCAN+rVV10": 1.43, "rev-vdW-DF2": 1.25, "optB88-vdW": 1.46, "HSE06-D3(BJ)": 1.55, "ωB97M-V": 1.42}, "log10_rate_constant_per_second": {"r²SCAN+rVV10": [3.2, 6.3, 8.3], "rev-vdW-DF2": [5.0, 7.7, 9.4], "optB88-vdW": [2.9, 6.1, 8.1], "HSE06-D3(BJ)": [2.1, 5.4, 7.5], "ωB97M-V": [3.3, 6.4, 8.3], "spread": [2.9, 2.3, 1.9]}}, "log10_share_of_sites_taken_if_it_did_not_react": {"r²SCAN+rVV10": [0.0, -2.2, -4.2], "rev-vdW-DF2": [-0.8, -3.5, -5.3], "optB88-vdW": [0.0, -1.9, -3.9], "HSE06-D3(BJ)": [0.0, -1.3, -3.4], "ωB97M-V": [0.0, -2.2, -4.2], "spread": [0.8, 2.2, 1.9]}}, "reactions": [{"equation": "O–H* + MoO₂Cl₂ → O–MoO₂Cl* + HCl", "vibrations": "calculated and estimated", "over_its_transition_state_from_the_bound_molecule": {"log10_prefactor_per_second_at_400_C": 13.2, "arrhenius_activation_energy_eV_at_400_C": {"r²SCAN+rVV10": 0.67, "rev-vdW-DF2": 0.65, "optB88-vdW": 0.67, "HSE06-D3(BJ)": 0.71, "ωB97M-V": 0.77}, "log10_rate_constant_per_second": {"r²SCAN+rVV10": [6.8, 8.2, 9.2], "rev-vdW-DF2": [7.0, 8.3, 9.2], "optB88-vdW": [6.8, 8.2, 9.1], "HSE06-D3(BJ)": [6.4, 7.9, 8.9], "ωB97M-V": [5.8, 7.4, 8.5], "spread": [1.2, 0.9, 0.7]}}, "log10_chance_that_a_colliding_molecule_reacts_before_it_leaves": {"r²SCAN+rVV10": [0.0, 0.0, -0.1], "rev-vdW-DF2": [0.0, -0.1, -0.4], "optB88-vdW": [0.0, 0.0, 0.0], "HSE06-D3(BJ)": [0.0, 0.0, 0.0], "ωB97M-V": [0.0, 0.0, -0.2], "spread": [0.0, 0.1, 0.4]}, "log10_rate_per_site_per_second": {"r²SCAN+rVV10": [4.2, 4.2, 4.1], "rev-vdW-DF2": [4.2, 4.1, 3.7], "optB88-vdW": [4.2, 4.2, 4.1], "HSE06-D3(BJ)": [4.2, 4.2, 4.1], "ωB97M-V": [4.2, 4.1, 3.9], "spread": [0.0, 0.1, 0.4]}}]}}, "run_times": ["annealing of the layer with the learned potential PET-MAD and D3(BJ), 2 runs (121 to 126 atoms): 228 to 253 s each on 16 vCPUs (Intel Xeon).", "search for the precursor's poses on the layer with the learned potential PET-MAD and D3(BJ), 2 runs (126 to 131 atoms): 794 to 1,469 s each on 16 vCPUs (AMD EPYC).", "search for the precursor's reaction in the layer with the learned potential PET-MAD and D3(BJ), 4 runs (126 to 131 atoms): 1,713 to 3,507 s each on 16 vCPUs (AMD EPYC, Intel Xeon).", "r²SCAN+rVV10 relaxation of a molecule in the DFT code, with the learned potential PET-MAD choosing the steps, 2 runs (2 to 5 atoms): 15 to 22 s each on 8 vCPUs (AMD EPYC).", "r²SCAN+rVV10 single point of a molecule in the DFT code, with a search for lower electronic states, 2 runs (2 to 5 atoms): 16 to 33 s each on 8 vCPUs (AMD EPYC).", "r²SCAN+rVV10 relaxation, with the learned potential PET-MAD choosing the steps, 14 runs (121 to 131 atoms): 23 to 272 s each on 16 vCPUs (AMD EPYC, Intel Xeon).", "anneals by molecular dynamics, and relaxations with a learned potential, and not DFT, 6 runs (126 to 131 atoms): 129 to 267 s each on one shared H100.", "r²SCAN+rVV10 single point, with a search for lower electronic states, 12 runs (121 to 131 atoms): 44 to 359 s each on 16 vCPUs (AMD EPYC, Intel Xeon).", "r²SCAN+rVV10 search for a saddle in the DFT code, with the learned potential PET-MAD choosing the steps, 3 runs (126 to 131 atoms): 100 to 1,732 s each on 16 vCPUs (Intel Xeon).", "rev-vdW-DF2 single point, with a search for lower electronic states, 2 runs (121 to 126 atoms): 37 to 40 s each on 16 vCPUs (AMD EPYC).", "optB88-vdW single point, with a search for lower electronic states, 2 runs (121 to 126 atoms): 45 to 138 s each on 16 vCPUs (AMD EPYC, Intel Xeon).", "HSE06-D3(BJ) single point, with a search for lower electronic states, 2 runs (121 to 126 atoms): 356 to 470 s each on 16 vCPUs (Intel Xeon).", "rev-vdW-DF2 single point of a molecule in the DFT code, with a search for lower electronic states, 2 runs (2 to 5 atoms): 15 to 16 s each on 8 vCPUs (AMD EPYC).", "optB88-vdW single point of a molecule in the DFT code, with a search for lower electronic states, 2 runs (2 to 5 atoms): 11 to 15 s each on 8 vCPUs (AMD EPYC).", "HSE06-D3(BJ) single point of a molecule in the DFT code, with a search for lower electronic states, 2 runs (2 to 5 atoms): 14 to 23 s each on 8 vCPUs (AMD EPYC).", "rev-vdW-DF2 single points on 6 structures in the DFT code, with a search for lower electronic states (131 atoms): 440 s on 16 vCPUs (Intel Xeon).", "optB88-vdW single points on 6 structures in the DFT code, with a search for lower electronic states (131 atoms): 299 s on 16 vCPUs (AMD EPYC).", "HSE06-D3(BJ) single points on 6 structures in the DFT code, with a search for lower electronic states (131 atoms): 1,140 s on 16 vCPUs (AMD EPYC).", "ωB97M-V single point, with a search for lower electronic states (121 atoms): 905 s on 16 vCPUs (Intel Xeon).", "ωB97M-V single point of a molecule in the DFT code, with a search for lower electronic states, 2 runs (2 to 5 atoms): 35 to 38 s each on 8 vCPUs (AMD EPYC).", "rev-vdW-DF2 single points on 4 structures in the DFT code, with a search for lower electronic states (126 atoms): 505 s on 16 vCPUs (Intel Xeon).", "optB88-vdW single points on 4 structures in the DFT code, with a search for lower electronic states (126 atoms): 186 s on 16 vCPUs (Intel Xeon).", "HSE06-D3(BJ) single points on 4 structures in the DFT code, with a search for lower electronic states (126 atoms): 997 s on 16 vCPUs (Intel Xeon).", "ωB97M-V single points on 4 structures in the DFT code, with a search for lower electronic states (126 atoms): 5,711 s on 16 vCPUs (Intel Xeon).", "r²SCAN+rVV10 force constants by finite differences in the DFT code, 2 runs (121 to 126 atoms): 159 to 283 s each on 16 vCPUs (AMD EPYC).", "r²SCAN+rVV10 force constants by finite differences in the DFT code (5 atoms): 143 s on 8 vCPUs (AMD EPYC)."]}